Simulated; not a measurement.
{"formula": "ZnGa2S4", "space_group": "I-4", "property": "relaxed structure and ground state", "method": {"name": "PBE+D3", "program": "dft", "in_general": "The crystal is relaxed with density functional theory in a plane-wave PAW code, using PBE+D3, with spin. That is PBE, a GGA functional, with the D3(BJ) correction for dispersion forces. DFT starts from a learned potential's guess (PET-MAD or PET-OMat) where that lies near the starting structure, and from the starting structure too where the guess goes far. A few collinear magnetic orders are tried wherever a moment survives, and the relaxation keeps the starting symmetry unless such an order lowers it. All this is at 0 K, for perfectly ordered crystals, without zero-point energy, spin–orbit coupling or a Hubbard U."}, "values": {"volume_Å3_per_atom": 20.54, "density_g_per_cm3": 3.85, "formation_energy_eV_per_atom": -0.77, "band_gap_eV": 2.39, "least_direct_gap_eV": 2.39, "magnetic_order": "none"}, "structure": {"cell": {"a": 5.268, "c": 10.362}, "sites": [["Zn", "2a", 0, 0, 0], ["Ga", "2b", 0, 0, 0.5], ["Ga", "2c", 0, 0.5, 0.25], ["S", "8g", 0.2352, 0.2574, 0.6326]], "relaxed_in": "PBE+D3", "starting_structure": "a calculated one from the Materials Project", "before_relaxation": {"space_group": "I-4", "cell": {"a": 5.309, "c": 10.415}, "sites": [["Zn", "2a", 0, 0, 0], ["Ga", "2b", 0, 0, 0.5], ["Ga", "2c", 0, 0.5, 0.25], ["S", "8g", 0.2409, 0.2506, 0.6301]]}}, "notes_on_the_results": {"notes": ["Relaxed ZnGa₂S₄: space group I-4, 7 atoms in the primitive cell, 20.54 Å³ per atom, 3.85 g/cm³", "Neighbours: Zn has 4 S at 2.34 Å [ZnS₄ tetrahedron]. Ga1 has 4 S at 2.29 Å [GaS₄ tetrahedron]. Ga2 has 4 S at 2.29 Å [GaS₄ tetrahedron, angles 106 to 116°]. S has 2 Ga at 2.29 Å and 1 Zn at 2.34 Å. The shortest Zn–Ga distance is 3.69 Å and Ga–Ga 3.69 Å.", "Formation energy: −0.770 eV per atom, from hcp Zn (space group P6_3/mmc), α-Ga (space group Cmce) and orthorhombic S₈ (space group Fddd).", "Magnetism: no moments survive from a start with parallel spins.", "Band gap (PBE+D3): 2.39 eV, direct, at Γ."]}, "run_times": {"this_calculation": ["PBE+D3 single point, 2 runs (7 atoms): 4 s (75 k-points, spin-polarised) and 5 s (245 k-points) on 4 vCPUs (AMD EPYC).", "PBE+D3 relaxation (7 atoms, 75 k-points, 5 steps): 5 s on 4 vCPUs (AMD EPYC).", "PBE+D3 single point with band energies, 2 runs (7 atoms, 75 k-points): 5 s (bands at 28 k-points) and 7 s (bands at 80 k-points) on 4 vCPUs (AMD EPYC).", "s-dftd3, D3 dispersion energies at several volumes (7 atoms): 2 s on 4 vCPUs (AMD EPYC).", "Together these used 1.9 vCPU-minutes."]}}